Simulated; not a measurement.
{"formula": "C18H11N3O2", "space_group": "P1", "property": "refractive index and optical absorption", "method": {"name": "r²SCAN+rVV10 by independent particles, moved to HSE06's gap, without excitons, local fields, phonons or spin–orbit coupling", "program": "dft", "known_error": "In our tests on three crystals of molecules or rare-gas atoms the refractive index was 6 to 9% too high, partly because their relaxed cells are denser than the measured ones."}, "notes": ["Local fields, which are strong in a molecule or a molecular ion, would lower the index most along its bonds, and can halve the birefringence, though they hardly changed a carbonate's.", "The onsets rest on HSE06's gap, which is too narrow in such crystals, and leave out excitons, which lower a real edge and so take back much of that error, or reverse it. In our two tests, that gap lay 0.3 and 0.4 eV above the measured edge of absorption.", "Coordinates of k are in the reciprocal axes of the conventional cell."], "caution": "The crystal's structure or ground state is in some doubt; see the notes after the results.", "values": {"refractive_index_at_long_wavelengths": 2.03, "electronic_permittivity": 4.23, "refractive_index_at_589_nm": 2.87, "refractive_index_at_589_nm_by_polarisation": {"at 37° from b": 1.76, "at 29° from c": 2.39, "at 43° from a": 4.43}, "birefringence_at_long_wavelengths": 0.845, "birefringence_at_589_nm": 2.665, "abbe_number": null, "onset_of_direct_absorption_at_1_per_μm_eV": 1.93, "onset_above_band_gap_eV": 0.0, "onset_of_direct_absorption_at_10_per_μm_eV": 2.13, "direct_absorption_at_589_nm_per_μm": 7.8, "efficiency_of_an_ideal_solar_cell_0.5_μm_thick_by_direct_absorption_percent": 21.1}, "structure": {"cell": {"a": 6.067, "b": 8.456, "c": 14.005, "alpha": 85.55, "beta": 83.75, "gamma": 75.73}, "sites": [["C", "1a", 0, 0, 0], ["C", "1a", 0.0015, 0.7629, 0.8147], ["C", "1a", 0.0182, 0.511, 0.6167], ["C", "1a", 0.0345, 0.3615, 0.2378], ["C", "1a", 0.0556, 0.5099, 0.2845], ["C", "1a", 0.0915, 0.5974, 0.5383], ["C", "1a", 0.1241, 0.946, 0.6521], ["C", "1a", 0.161, 0.3978, 0.6781], ["C", "1a", 0.1742, 0.3374, 0.0717], ["C", "1a", 0.2023, 0.0619, 0.2537], ["C", "1a", 0.2247, 0.7308, 0.7717], ["C", "1a", 0.2588, 0.2195, 0.2264], ["C", "1a", 0.2886, 0.8217, 0.6913], ["C", "1a", 0.3243, 0.5949, 0.5044], ["C", "1a", 0.3403, 0.2313, 0.1179], ["C", "1a", 0.375, 0.3091, 0.6503], ["C", "1a", 0.4353, 0.233, 0.2863], ["C", "1a", 0.4717, 0.3022, 0.5465], ["C", "1a", 0.5062, 0.4673, 0.5117], ["C", "1a", 0.5315, 0.2007, 0.7088], ["C", "1a", 0.5628, 0.1458, 0.0772], ["C", "1a", 0.6127, 0.601, 0.1797], ["C", "1a", 0.6489, 0.0142, 0.5075], ["C", "1a", 0.6519, 0.652, 0.2653], ["C", "1a", 0.6539, 0.2058, 0.9887], ["C", "1a", 0.6929, 0.157, 0.5485], ["C", "1a", 0.696, 0.0082, 0.1242], ["C", "1a", 0.7184, 0.114, 0.6572], ["C", "1a", 0.7835, 0.5145, 0.112], ["C", "1a", 0.8403, 0.8902, 0.777], ["C", "1a", 0.8708, 0.6345, 0.3001], ["C", "1a", 0.8716, 0.1354, 0.9509], ["C", "1a", 0.8928, 0.1949, 0.4927], ["C", "1a", 0.8977, 0.9838, 0.6947], ["C", "1a", 0.9126, 0.9329, 0.0851], ["C", "1a", 0.9848, 0.4131, 0.1353], ["H", "1a", 0.094, 0.3827, 0.7526], ["H", "1a", 0.1739, 0.0147, 0.5885], ["H", "1a", 0.1837, 0.3623, -0.0053], ["H", "1a", 0.2184, 0.5153, 0.3078], ["H", "1a", 0.3534, 0.2704, 0.5021], ["H", "1a", 0.3556, 0.7084, 0.4707], ["H", "1a", 0.463, 0.7928, 0.6589], ["H", "1a", 0.4423, 0.6462, 0.1564], ["H", "1a", 0.5014, 0.1881, 0.7864], ["H", "1a", 0.508, 0.7315, 0.3044], ["H", "1a", 0.5553, 0.3125, 0.9516], ["H", "1a", 0.6311, 0.9573, 0.1916], ["H", "1a", 0.677, 0.4826, 0.489], ["H", "1a", 0.6662, 0.9149, 0.81], ["H", "1a", 0.7507, 0.5321, 0.0367], ["H", "1a", 0.8373, 0.5434, 0.6406], ["H", "1a", 0.8878, 0.7336, 0.3413], ["H", "1a", 0.8972, 0.3139, 0.2771], ["H", "1a", 0.9446, 0.1835, 0.8844], ["H", "1a", 0.9562, 0.6883, 0.8764], ["H", "1a", 0.9616, 0.6907, 0.5051], ["H", "1a", 1.0143, 0.8267, 0.1214], ["O", "1a", 0.317, 0.0099, 0.8961], ["O", "1a", 0.3229, 0.5007, 0.8711], ["O", "1a", 0.3342, 0.7974, 0.9947], ["O", "1a", 0.5953, 0.5815, 0.7835], ["N", "1a", 0.0503, 0.2223, 0.4472], ["N", "1a", 0.1558, 0.9387, 0.2748], ["N", "1a", 0.2321, 0.9309, 0.9615], ["N", "1a", 0.3926, 0.5961, 0.8113], ["N", "1a", 0.5777, 0.2415, 0.3323], ["N", "1a", 0.6066, 0.9011, 0.4798]], "relaxed_in": "r²SCAN+rVV10", "starting_structure": "a measured one from the Crystallography Open Database"}, "ground_state": {"method": "r²SCAN+rVV10", "program": "dft", "energy_above_hull_meV_per_atom": 413, "magnetic_order": "none"}, "notes_on_the_results": {"notes": ["Every transition is moved up by 0.60 eV, which makes the least direct gap 1.93 eV, as in HSE06. That is also its band gap.", "The transition across r²SCAN+rVV10's least direct gap, at the zone-boundary point k = (0.5, 0, 0.5), is weak: its Kane energy 2|p|²/m is 0.75 eV, as a mean over polarisations. The first transition at that point whose mean Kane energy is 1 eV or more lies 2.35 eV higher.", "Some polarisation reaches 1 per μm at 1.93 eV, and at 2.18 eV all of them do, a spread of 0.25 eV. The first polarisation lies at 52° from a and the last at 36° from b, 90° apart.", "Up to 9 eV, the mean ε₂, smoothed by 0.1 eV, has 5 peaks, of which the lowest in energy and the most prominent are 8.3 at 2.3 eV, 2.8 at 3.3 eV, 2.7 at 4.3 eV and 2.2 at 8.0 eV.", "Light of 589 nm lies above the direct gap, so the index there is the real part of a complex one, which we haven't tested and which can change fast with the wavelength. The mean index doesn't rise from 656 nm to 486, where it is 2.59 and 1.25, so it has no Abbe number.", "The mean indices, the absorption, its onsets and the efficiency are from n and k averaged over the three principal polarisations, whose permittivities are the eigenvalues of the complex tensor. The electronic permittivity is the mean of those eigenvalues in the static limit, and so needn't be the mean index squared. At 589 nm the three polarisations have indices of 1.76, 2.46 and 4.39, and coefficients 4πk/λ of 0.28, 8.1 and 15 per μm. The principal polarisations aren't all linear here, so their indices differ from those of linear ones, which give the birefringence. The onsets that are given for single polarisations are for linear ones, which needn't be these. Where the polarisations differ much, a real film or powder can be far from their mean, depending on its grains' size and orientation.", "Sunlight (AM1.5G) offers 16.3 mA/cm² above the band gap of 1.93 eV, of which a film 500 nm thick on a mirror, with no reflection at its front, absorbs 14.1. With only the radiative loss of a perfect absorber with that gap, a film's efficiency would be 21.1%.", "At photon energies where a polarisation has a negative ε₁ and an ε₂ under 0.05, it reflects light and hardly absorbs it, so its k counts as zero in the absorption, the onsets and the efficiency.", "The remaining notes are on the crystal's structure and ground state.", "In our tests on crystals of molecules, so narrow a gap in r²SCAN+rVV10 was typically 25 to 40% narrower than HSE06's, which may itself be too narrow."]}, "run_times": {"this_property": ["HSE06 single point with band energies (68 atoms, 18 k-points, bands at 7 k-points): 54 s on 32 vCPUs (AMD EPYC).", "r²SCAN+rVV10 single point with independent-particle optics (68 atoms, 30 k-points, 276 bands, k·p interpolation between the k-points): 2.5 min on 16 vCPUs (Intel Xeon).", "r²SCAN+rVV10 single point with independent-particle optics (68 atoms, 30 k-points, 1 k-point for the optics, 82 empty bands): 58 s on 16 vCPUs (AMD EPYC).", "Together these used 84 vCPU-minutes."]}}